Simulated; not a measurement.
{"material": "amorphous SiO₂/largely crystalline HfO₂ with an oxide layer of 50% Eu and 50% Rb", "family": "dipole layers between amorphous silica and largely crystalline hafnia", "design": {"dopant": "Eu", "codopant": "Rb", "share": 50}, "added_cations_1e14_per_cm2": {"Eu": 3.63, "Rb": 3.63}, "method": "Learned potentials made this structure. NEP89 quenched the two films, and PET-MAD relaxed them, and then, with every mass set to 25 u, melted the middle of the stack at 5000 K, held it at 3200 K for 4.5 ps, cooled it to 1400 K in 9 ps and then to 100 K, and relaxed it. r²SCAN in VASP at 420 eV (PAW, Γ point, dipole correction) then relaxed it for up to 12 steps, towards 0.12 eV/Å. Atoms tagged 0 stayed where the potentials put them, and those tagged 2 moved as one body. A threshold shift is the vacuum step of a blank, which is the same stack with a layer of HfO₂, less this stack's. The learned potential is poor for open 4f shells, so it melted Y in place of Eu, and only the DFT relaxation tells the two apart. There Eu is trivalent, with its 4f electrons held in the core, so their levels are left out of the gap. Our DFT code has no PAW file of Eu, Gd or Yb with 4f in the core, so VASP calculated these cells. The undoped ones are our DFT code's.", "check_against_measurements": "This method missed its check: for six elements, differences between mean shifts were 0.32 V off, where 0.25 was allowed and predicting no change gives 0.44. That supports a large change's direction, and not its size. The other quantities are unchecked. No measured shift was compared for Eu. No measured shift was compared for Rb.", "limits": "There is no silicon channel, gate metal or fixed charge, and the layer was put at the interface by hand. The potentials have no explicit long-range electrostatics. PET-MAD's energies favour large dipoles more than r²SCAN's do, so it probably exaggerates differences between layers. The slab's free faces can set its gap. The melt's height is fixed by an assumed volume for each oxide, which the added thickness mostly repeats.", "note": "This is one small glass. Its step scatters from glass to glass by 0.6 to 1.2 V, depending on the layer, so only the mean of many is a prediction. A state's shares are of its weight inside VASP's PAW spheres, and another division would give other shares.", "zero_of_the_shifts": "The blank only adds HfO₂ to HfO₂, which should shift nothing, yet its vacuum step lies 0.26 ± 0.05 V from that of the stack with no layer, for an unknown cause. So the zero of these shifts is unsure by about that much, and those from the blank were mostly more negative than the measured ones.", "threshold_shift_of_all_cells_V": {"mean": -1.35, "standard_error": 0.097, "cells": 124, "mean_from_the_stack_with_no_layer": -1.085}, "r2SCAN": {"vacuum_step_hafnia_less_silica_eV": -1.278, "slab_gap_eV": 4.088, "highest_filled_state_shares": {"O": 0.91, "Si": 0.0, "Hf": 0.07, "Rb": 0.01, "Eu": 0.0}, "lowest_empty_state_shares": {"O": 0.13, "Si": 0.0, "Hf": 0.86, "Rb": 0.0, "Eu": 0.0}, "threshold_shift_V": 0.544, "largest_force_left_eV_per_angstrom": 0.1, "dopants": {"Eu": {"effective_coordination_number": 5.09, "oxygen_bond_angstrom": 2.276, "share_of_its_oxygens_on_Si": 0.58, "share_of_its_oxygens_on_Hf": 0.47}, "Rb": {"effective_coordination_number": 5.23, "oxygen_bond_angstrom": 2.92, "share_of_its_oxygens_on_Si": 0.6, "share_of_its_oxygens_on_Hf": 0.5}}, "Si_O_Si_bridges": 42, "oxygens_on_one_Si": 12, "O_O_bonds": 0}, "structure_from_the_learned_potentials": {"cell_angstrom": [10.5, 10.5, 30.0], "elements": "O O Si O O O O O O O Si O O O Si Si O O Si Si O O Si Si O O Si O Si Si O Si Si Si Si Si O Si Si O Si O Si O O O O O Si O O O O O O Si O O O O O O O Si O O Si O O O O O O Hf Hf Hf O O O Hf O O O O O Hf O O O Hf Hf Hf O O O Hf O O O O O Hf O O O O O O O Hf O O O O Hf O Hf O O Hf Hf O O O Hf O O O O O Hf O Hf Hf Hf Hf O Hf O O O Hf O Hf Rb Eu Rb O O Eu O O O Eu Eu O Rb O O Rb", "tags": "1010001011010010111101101000001110001111111110101111000010000010000101112211222121112211111212222121121221212212111112122111222222211112111222211111111111111111", "positions_angstrom": [[8.737, 8.99, 10.325], [10.096, 2.97, 6.407], [1.52, 9.741, 11.684], [10.276, 7.886, 8.53], [8.275, 9.634, 7.887], [0.673, 5.413, 7.649], [8.296, 4.611, 10.877], [6.567, 9.819, 5.742], [1.162, 6.469, 10.126], [1.709, 0.593, 12.598], [7.968, 6.648, 6.756], [7.938, 5.302, 15.79], [10.433, 0.871, 7.952], [6.603, 4.826, 8.748], [6.721, 7.418, 12.154], [10.237, 1.318, 6.397], [5.776, 4.145, 11.229], [7.542, 2.408, 13.072], [8.203, 1.453, 11.897], [1.633, 5.134, 10.867], [8.426, 7.992, 5.9], [3.154, 2.554, 11.456], [6.432, 5.05, 16.289], [3.906, 7.888, 8.306], [2.819, 8.797, 11.928], [9.047, 0.356, 5.772], [1.273, 0.52, 8.782], [5.052, 3.951, 6.926], [8.095, 9.594, 6.274], [8.754, 8.41, 8.839], [6.576, 6.362, 13.319], [4.283, 9.174, 11.209], [3.004, 2.844, 9.847], [2.573, 0.771, 6.243], [4.541, 2.48, 7.377], [5.128, 10.182, 6.407], [4.367, 0.239, 11.16], [2.582, 1.939, 12.887], [9.137, 9.177, 11.883], [8.122, 8.162, 12.606], [6.762, 5.045, 10.361], [5.461, 8.466, 12.117], [1.146, 4.612, 13.683], [2.744, 4.446, 9.879], [3.953, 1.797, 13.752], [2.347, 10.496, 7.678], [7.032, 1.035, 10.919], [4.578, 6.407, 8.157], [9.514, 3.636, 10.409], [0.414, 4.117, 10.992], [6.73, 6.647, 10.721], [9.388, 2.181, 11.062], [7.896, 7.128, 8.325], [5.435, 1.147, 7.089], [3.135, 2.264, 6.581], [9.962, 4.317, 7.369], [8.917, 0.138, 12.55], [4.354, 2.448, 8.984], [2.32, 7.533, 8.067], [6.473, 6.124, 6.399], [8.878, 5.3, 6.646], [1.109, 0.936, 5.562], [4.198, 8.421, 9.784], [0.96, 6.769, 8.542], [9.624, 3.639, 8.816], [4.681, 8.892, 7.292], [5.628, 5.337, 7.55], [1.766, 1.998, 9.294], [3.78, 10.468, 5.483], [0.216, 8.891, 12.152], [1.882, 5.277, 14.985], [1.234, 10.094, 10.101], [5.741, 5.544, 22.506], [6.996, 2.042, 24.088], [7.712, 1.838, 20.508], [5.12, 0.328, 18.902], [8.464, 5.546, 22.693], [5.742, 2.043, 22.506], [5.704, 0.293, 24.462], [10.495, 7.406, 19.158], [5.702, 7.299, 24.462], [1.104, 9.299, 19.308], [10.496, 0.17, 16.907], [5.727, 4.382, 14.921], [0.449, 3.795, 24.454], [9.58, 7.294, 22.981], [9.079, 8.873, 18.754], [1.493, 7.126, 20.503], [6.184, 5.223, 19.497], [10.172, 0.222, 18.744], [7.747, 9.033, 20.296], [6.998, 9.041, 24.088], [3.895, 8.97, 18.864], [3.216, 2.045, 22.702], [5.744, 9.039, 22.504], [9.579, 3.794, 22.98], [0.45, 0.294, 24.455], [6.252, 3.709, 17.242], [8.466, 9.043, 22.694], [3.634, 3.779, 16.995], [3.667, 1.973, 18.919], [4.328, 7.297, 22.992], [9.259, 5.682, 19.024], [8.146, 7.292, 24.511], [2.891, 3.794, 24.514], [4.043, 7.278, 20.848], [5.703, 3.797, 24.463], [3.579, 5.638, 18.78], [8.143, 3.794, 24.506], [1.741, 9.043, 24.088], [8.656, 3.738, 20.861], [0.449, 7.294, 24.455], [6.076, 2.292, 19.472], [3.961, 3.809, 20.861], [7.902, 5.662, 20.498], [5.224, 0.746, 17.008], [2.53, 2.164, 20.485], [0.492, 5.538, 22.498], [5.756, 6.378, 17.043], [1.742, 5.542, 24.086], [6.998, 5.544, 24.087], [1.125, 6.746, 17.659], [3.505, 0.278, 20.866], [6.38, 8.938, 18.623], [9.579, 0.295, 22.982], [3.214, 9.047, 22.702], [2.89, 0.295, 24.517], [3.214, 5.546, 22.7], [0.489, 2.042, 22.5], [8.145, 0.293, 24.509], [4.33, 0.295, 22.993], [9.075, 0.216, 20.857], [4.886, 3.78, 18.761], [2.697, 8.907, 20.452], [5.329, 7.202, 18.974], [4.33, 3.797, 22.991], [6.711, 7.339, 20.51], [2.045, 5.067, 16.954], [0.662, 3.817, 17.182], [0.491, 9.04, 22.5], [8.462, 2.043, 22.694], [1.743, 2.044, 24.086], [2.888, 7.294, 24.515], [2.709, 5.54, 20.58], [2.323, 9.454, 16.536], [10.165, 3.566, 19.014], [9.79, 2.1, 15.271], [0.906, 1.616, 19.54], [8.782, 1.827, 18.815], [5.434, 2.049, 11.805], [10.058, 4.683, 13.682], [6.542, 0.135, 20.46], [1.474, 4.042, 20.192], [7.817, 4.653, 13.688], [4.832, 2.515, 15.756], [1.604, 3.01, 13.609], [7.892, 8.296, 16.131], [9.202, 7.352, 20.911], [1.992, 5.363, 12.433], [3.991, 6.65, 13.865]]}, "structure_after_r2SCAN": {"cell_angstrom": [10.5, 10.5, 30.0], "elements": "O O Si O O O O O O O Si O O O Si Si O O Si Si O O Si Si O O Si O Si Si O Si Si Si Si Si O Si Si O Si O Si O O O O O Si O O O O O O Si O O O O O O O Si O O Si O O O O O O Hf Hf Hf O O O Hf O O O O O Hf O O O Hf Hf Hf O O O Hf O O O O O Hf O O O O O O O Hf O O O O Hf O Hf O O Hf Hf O O O Hf O O O O O Hf O Hf Hf Hf Hf O Hf O O O Hf O Hf Rb Eu Rb O O Eu O O O Eu Eu O Rb O O Rb", "tags": "1010001011010010111101101000001110001111111110101111000010000010000101112211222121112211111212222121121221212212111112122111222222211112111222211111111111111111", "positions_angstrom": [[8.645, 8.895, 10.338], [10.096, 2.97, 6.407], [1.438, 9.557, 11.602], [10.276, 7.886, 8.53], [8.275, 9.634, 7.887], [0.673, 5.413, 7.649], [8.213, 4.422, 10.881], [6.567, 9.819, 5.742], [1.152, 6.433, 10.134], [1.56, 0.409, 12.516], [7.968, 6.648, 6.756], [7.634, 4.724, 15.99], [10.433, 0.871, 7.952], [6.603, 4.826, 8.748], [6.657, 7.229, 12.263], [10.237, 1.318, 6.397], [5.672, 4.048, 11.198], [7.557, 2.167, 13.013], [8.22, 1.302, 11.776], [1.575, 5.097, 10.914], [8.426, 7.992, 5.9], [3.126, 2.388, 11.434], [6.122, 4.275, 16.329], [3.906, 7.888, 8.306], [2.734, 8.627, 11.873], [9.047, 0.356, 5.772], [1.273, 0.52, 8.782], [5.052, 3.951, 6.926], [8.095, 9.594, 6.274], [8.754, 8.41, 8.839], [6.592, 6.168, 13.446], [4.245, 8.992, 11.271], [3.006, 2.817, 9.861], [2.573, 0.771, 6.243], [4.541, 2.48, 7.377], [5.128, 10.182, 6.407], [4.396, 0.051, 11.249], [2.495, 1.706, 12.798], [9.067, 9.007, 11.881], [8.037, 8.044, 12.647], [6.712, 4.934, 10.375], [5.34, 8.209, 12.23], [1.074, 4.365, 13.699], [2.725, 4.406, 9.975], [3.81, 1.41, 13.675], [2.347, 10.496, 7.678], [7.044, 0.957, 10.78], [4.578, 6.407, 8.157], [9.486, 3.544, 10.398], [0.342, 4.094, 11.013], [6.713, 6.511, 10.81], [9.427, 2.057, 10.998], [7.896, 7.128, 8.325], [5.435, 1.147, 7.089], [3.135, 2.264, 6.581], [9.962, 4.317, 7.369], [8.903, -0.004, 12.475], [4.354, 2.448, 8.984], [2.32, 7.533, 8.067], [6.473, 6.124, 6.399], [8.878, 5.3, 6.646], [1.109, 0.936, 5.562], [4.228, 8.347, 9.797], [0.96, 6.769, 8.542], [9.624, 3.639, 8.816], [4.681, 8.892, 7.292], [5.628, 5.337, 7.55], [1.76, 1.989, 9.293], [3.78, 10.468, 5.483], [0.146, 8.691, 12.099], [1.81, 4.857, 15.079], [1.188, 10.015, 10.047], [5.17, 4.472, 22.386], [6.425, 0.97, 23.967], [7.269, 0.795, 20.382], [4.678, -0.688, 18.817], [7.893, 4.475, 22.572], [5.171, 0.971, 22.385], [5.133, -0.778, 24.342], [9.972, 6.355, 19.122], [5.131, 6.227, 24.342], [0.6, 8.22, 19.184], [9.957, -0.908, 16.765], [5.578, 3.688, 14.868], [-0.122, 2.723, 24.334], [9.009, 6.223, 22.86], [8.581, 7.832, 18.69], [0.982, 6.083, 20.458], [5.655, 4.224, 19.463], [9.688, -0.844, 18.613], [7.248, 8.004, 20.23], [6.427, 7.969, 23.967], [3.403, 7.924, 18.766], [2.645, 0.974, 22.582], [5.173, 7.968, 22.384], [9.007, 2.723, 22.859], [-0.121, -0.778, 24.334], [5.953, 2.896, 17.234], [7.895, 7.972, 22.574], [3.338, 2.767, 16.903], [3.222, 0.922, 18.818], [3.757, 6.226, 22.872], [8.722, 4.654, 18.937], [7.574, 6.221, 24.39], [2.319, 2.723, 24.394], [3.514, 6.219, 20.744], [5.131, 2.725, 24.342], [3.093, 4.6, 18.689], [7.572, 2.723, 24.386], [1.17, 7.972, 23.967], [8.153, 2.684, 20.738], [-0.123, 6.223, 24.334], [5.636, 1.282, 19.359], [3.436, 2.762, 20.745], [7.391, 4.611, 20.405], [4.976, -0.243, 16.968], [2.035, 1.105, 20.334], [-0.079, 4.467, 22.378], [5.261, 5.506, 17.039], [1.171, 4.471, 23.966], [6.426, 4.473, 23.967], [0.657, 5.614, 17.726], [2.962, -0.782, 20.766], [5.888, 7.94, 18.608], [9.008, -0.776, 22.861], [2.643, 7.975, 22.581], [2.318, -0.776, 24.396], [2.643, 4.474, 22.58], [-0.082, 0.971, 22.38], [7.574, -0.778, 24.389], [3.759, -0.776, 22.873], [8.594, -0.837, 20.75], [4.458, 2.765, 18.704], [2.184, 7.853, 20.328], [4.832, 6.221, 18.954], [3.759, 2.725, 22.87], [6.227, 6.31, 20.456], [1.765, 4.117, 16.929], [0.372, 2.837, 16.917], [-0.08, 7.968, 22.379], [7.891, 0.972, 22.573], [1.172, 0.972, 23.966], [2.317, 6.223, 24.395], [2.175, 4.487, 20.473], [1.626, 8.009, 16.372], [9.687, 2.56, 18.717], [9.978, 1.109, 14.919], [0.445, 0.551, 19.357], [8.306, 0.745, 18.684], [5.435, 1.918, 11.835], [9.992, 4.482, 13.736], [6.063, -0.87, 20.39], [0.983, 2.987, 20.012], [7.772, 4.33, 13.819], [4.734, 1.616, 15.702], [1.52, 2.783, 13.503], [7.361, 7.739, 16.109], [8.69, 6.294, 20.819], [1.892, 5.248, 12.509], [4.041, 6.082, 14.028]]}, "run_times": ["melt and quench of 2 cells with the learned potential PET-MAD, 64 runs (160 atoms): 1,997 to 6,272 s each on 4 vCPUs (AMD EPYC, Intel Xeon).", "r²SCAN relaxation in VASP, 124 runs (160 atoms): 859 to 5,820 s each on 16 vCPUs (AMD EPYC, Intel Xeon).", "HSE06 single point in VASP, 4 runs (160 atoms): 1,174 to 1,704 s each on 16 vCPUs (AMD EPYC).", "r²SCAN relaxation in VASP, with no result as it passed its time limit: 24,004 s on 16 vCPUs (AMD EPYC)."]}